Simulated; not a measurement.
{"formula": "Sc6Fe2Rh", "space_group": "Immm", "property": "relaxed structure and formation energy", "method": {"name": "r²SCAN", "program": "dft", "known_error": "On magnetic metals in our tests, it missed measured formation enthalpies by 0.08 eV per atom and volumes by 2% on average. Its competing phases and elements may have used any of our builds. Put on one zero, their energies agreed within 0.13 meV per atom in nine of ten, but about one magnetic run in fifty ended in another state."}, "notes": ["A learned potential took the relaxation's first steps, and DFT finished it. No distortion of lower symmetry was looked for, except any that an order of spins or orbitals brings, so the crystal may be unstable against one.", "The hull is built from a list of measured and predicted phases of these elements, in the same method. Most of those were relaxed by a learned potential and then loosely by DFT, which in a few left the potential's cell as it was.", "In our tests the cohesive energies of 22 transition metals missed by 0.4 eV per atom on average, and a compound carries its elements' errors in proportion.", "The states at the Fermi level are averaged over about 0.1 eV.", "A label such as Sc1 counts that element's sites, in the structure's order.", "The formation energy is relative to hcp Sc (ferromagnetic in r²SCAN, unlike the real metal; the moments lower that metal by about 40 meV per Sc atom), ferromagnetic bcc Fe and fcc Rh.", "Our list of phases has no other structure of this formula, so none was compared.", "r²SCAN puts the magnetic metals Cr, Fe and Co too low in energy beside many of their compounds, so one that has been made can seem unstable, most of all where that element is among its competing phases. In our tests, the formation energies of CoSb, Co₂P, Zr₂Co, HfCo₂, FeGe, FeSi and Cr₃Si lay about 0.1 to 0.2 eV per atom above measured ones, but those of Pt's alloys with Cr or Fe (CrPt₃, FePt, FePt₃ and Fe₃Pt) lay about as far below.", "r²SCAN can give a metal moments that are too large, or that the real one lacks, and can choose the wrong order."], "caution": "Some of these results are doubtful; see the notes after them.", "structure": {"cell": {"a": 8.694, "b": 8.73, "c": 9.222}, "sites": [["Sc", "8l", 0, 0.1767, 0.2061], ["Sc", "8m", 0.3237, 0, 0.2585], ["Sc", "8n", 0.3085, 0.2653, 0], ["Fe", "4e", 0.1333, 0, 0], ["Fe", "4g", 0, 0.3791, 0], ["Rh", "2b", 0, 0.5, 0.5], ["Rh", "2c", 0.5, 0.5, 0]], "relaxed_in": "r²SCAN", "before_relaxation": {"source": "a calculated one from the Alexandria database", "space_group": "Immm", "cell": {"a": 8.579, "b": 8.902, "c": 8.937}, "sites": [["Sc", "8l", 0, 0.1807, 0.2029], ["Sc", "8m", 0.3199, 0, 0.2636], ["Sc", "8n", 0.3031, 0.2545, 0], ["Fe", "4e", 0.1325, 0, 0], ["Fe", "4g", 0, 0.3822, 0], ["Rh", "2b", 0, 0.5, 0.5], ["Rh", "2c", 0.5, 0.5, 0]]}}, "values": {"formation_energy_eV_per_atom": -0.225, "energy_above_hull_meV_per_atom": 85, "cohesive_energy_eV_per_atom": 4.55, "band_gap_eV": 0.0, "states_at_fermi_level_per_eV_per_atom": 0.85, "unenhanced_sommerfeld_coefficient_mJ_per_K2_per_mol_of_atoms": 2.01, "density_g_per_cm3": 4.6, "volume_Å3_per_atom": 19.44, "magnetic_order": "antiferromagnetic", "kind_of_order_is_decided_in_this_method": true, "net_moment_μB_per_formula_unit": 0.0, "dimensions_of_bonding": 3, "is_polar": false, "nearest_neighbours_Å": {"Fe–Fe": 2.11, "Sc–Fe": 2.6, "Sc–Rh": 2.64}, "neighbours": {"Sc1": "3 Fe (1 at 2.60 and 2 at 2.71 Å), 9 Sc at 3.09 to 3.38 Å and 1 Rh at 3.12 Å", "Sc2": "1 Rh at 2.83 Å, 3 Fe at 2.90 Å and 9 Sc at 3.07 to 3.33 Å", "Sc3": "2 Rh at 2.64 and 2.85 Å, 2 Fe at 2.77 and 2.86 Å and 9 Sc at 3.22 to 3.38 Å", "Fe1": "1 Fe at 2.32 Å, 8 Sc (4 at 2.71, 2 at 2.77 and 2 at 2.90 Å) and 1 Rh at 3.19 Å", "Fe2": "1 Fe at 2.11 Å and 8 Sc (2 at 2.60, 2 at 2.86 and 4 at 2.90 Å)", "Rh1": "8 Sc (4 at 2.83 and 4 at 2.85 Å) and 2 Fe at 3.19 Å", "Rh2": "8 Sc (4 at 2.64 and 4 at 3.12 Å)"}, "lowest_mixture_of_other_formulas": [{"formula": "Sc57Rh13", "space_group": "Pm-3", "share_of_atoms": 0.598, "formation_energy_eV_per_atom": -0.427, "structure_is_from": "the Materials Project"}, {"formula": "ScFe2", "space_group": "Fd-3m", "share_of_atoms": 0.333, "formation_energy_eV_per_atom": -0.164, "structure_is_from": "the Materials Project"}, {"formula": "Sc", "share_of_atoms": 0.068}], "energy_above_that_mixture_meV_per_atom": 85}, "notes_on_the_results": {"notes": ["In its magnetic order, a distortion strains the crystal by up to 0.7% and shifts atoms by up to 0.03 Å, which is averaged out in the structure that is given."]}, "run_times": {"relaxation_and_ground_state": ["The learned potential PET-OMat, first guess at the structure, which DFT may not use (18 atoms): 19 s on 4 vCPUs (AMD EPYC).", "r²SCAN single point, 2 runs (18 atoms): 27 s (3×3×3 k-mesh, spin-polarised) and 37 s (5×5×5 k-mesh, light settings) on 4 vCPUs.", "r²SCAN single point, 31 runs (spin-polarised): from 10 s (18 atoms, 5×5×5 k-mesh, light settings) to 3.5 min (36 atoms, 96 k-points, light settings) on 16 vCPUs, summing to 30 min.", "r²SCAN relaxation, 2 runs (spin-polarised): 32 s (18 atoms, 108 k-points, 7 steps) and 96 s (36 atoms, 64 k-points, 6 steps) on 16 vCPUs (AMD EPYC).", "r²SCAN single point with band energies (36 atoms, 128 k-points, bands at 121 k-points, spin-polarised): 3.6 min on 16 vCPUs (AMD EPYC).", "Together these used 9.7 vCPU-hours."]}}